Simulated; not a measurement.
{"formula": "La3CrS6", "space_group": "Pnnm", "property": "effective masses", "method": {"name": "r²SCAN without spin–orbit coupling or phonons, as the bare bands' conductivity masses, averaged over each edge's carriers at 300 K", "program": "The DFT code and BoltzTraP2 26.3.1", "known_error": "We have no test on magnets, whose masses depend strongly on the functional."}, "notes": ["A carrier's mass is the harmonic mean over directions.", "The distance to the next band is the least at one k-point, among the states within 0.1 eV of the edge.", "A density-of-states mass is that of one band with both spins which would hold as many carriers.", "The moments are held in their order, which a real crystal may have lost at 300 K. Another order, even of nearly the same energy, can halve or double a heavy mass.", "The remaining notes are on the crystal's structure and ground state.", "r²SCAN can choose the wrong magnetic order, or give one to a crystal that really has none."], "caution": "The crystal's structure or ground state is in some doubt; see the notes after the results.", "structure": {"cell": {"a": 13.889, "b": 16.445, "c": 3.97}, "sites": [["La", "4g", 0.2395, 0.0967, 0], ["La", "4g", 0.3223, 0.8526, 0], ["La", "4g", 0.4468, 0.2848, 0], ["Cr", "2a", 0, 0, 0], ["Cr", "2c", 0, 0.5, 0], ["S", "4g", 0.0989, 0.2449, 0], ["S", "4g", 0.1245, 0.902, 0], ["S", "4g", 0.1738, 0.4813, 0], ["S", "4g", 0.189, 0.7109, 0], ["S", "4g", 0.4221, 0.5704, 0], ["S", "4g", 0.4763, 0.0946, 0]], "relaxed_in": "r²SCAN", "starting_structure": "a calculated one from the Materials Project"}, "values": {"electron_mass_mₑ": 0.58, "electron_masses_by_direction_mₑ": {"along c": 0.41, "along b": 0.69, "along a": 0.76}, "electron_density_of_states_mass_mₑ": 0.37, "effective_density_of_conduction_states_at_300_K_per_cm3": 5.5e+18, "conduction_bottom_at": "Γ", "distance_to_the_next_conduction_band_of_its_spin_eV": 0.2, "distance_to_the_conduction_bottom_of_the_other_spin_eV": 0.27, "hole_mass_mₑ": 0.69, "hole_masses_by_direction_mₑ": {"along b": 0.39, "along c": 0.8, "along a": 1.9}, "hole_density_of_states_mass_mₑ": 0.52, "effective_density_of_valence_states_at_300_K_per_cm3": 9.4e+18, "valence_top_at": "Γ", "distance_to_the_next_valence_band_of_its_spin_eV": 0.03, "distance_to_the_valence_top_of_the_other_spin_eV": 0.05}, "ground_state": {"method": "r²SCAN", "program": "dft", "energy_above_hull_meV_per_atom": 23, "magnetic_order": "ferromagnetic", "kind_of_order_is_decided_in_this_method": false}, "notes_on_the_results": {"notes": ["The remaining notes are on the crystal's structure and ground state.", "The magnetic order is undecided, since the lowest states are too close to rank with confidence.", "The gap depends on the order: in r²SCAN and on the same k-points, another state, with opposed spins and no net moment, has a gap that is 0.09 eV wider.", "Without a U, the gap in r²SCAN of a compound with moments on an open d shell can be several times too narrow."]}, "run_times": {"this_property": ["r²SCAN single point with band energies, 8 runs (40 atoms, 60 k-points, spin-polarised): from 71 s (bands at 22 k-points) to 5.3 min (bands at 160 k-points) on 16 vCPUs (AMD EPYC), summing to 31 min.", "BoltzTraP2, band interpolation and Boltzmann transport (40 atoms, 14 bands, 303 irreducible k-points): 9 s on 4 vCPUs (AMD EPYC).", "Together these used 8.3 vCPU-hours."]}}